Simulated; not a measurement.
{"formula": "Ag2AuAsS4", "space_group": "I-4", "property": "Seebeck coefficient against doping and temperature", "of": {"carriers": "electrons"}, "method": {"name": "Boltzmann equation at a constant relaxation time, on HSE06's bands with spin–orbit coupling, as our own script fitted them to its levels and r²SCAN's", "program": "The DFT code and BoltzTraP2 26.3.1", "known_error": "In our tests on 16 doped crystals with gaps under 1 eV in r²SCAN, it missed 66 measured coefficients by 20 μV/K in the median, and nine in ten by under 70."}, "notes": ["BoltzTraP2 interpolated the bands from 220 k-points that symmetry leaves distinct, and misses further points near the edges by about 2 meV.", "Each mass is that of one parabolic band with as many electrons and the same conductivity or Seebeck coefficient. Those are of the electrons alone, and count the undoped crystal's own among them.", "The values without an axis are for grains of all orientations side by side.", "While one sign of carrier conducts, the coefficient depends on how the relaxation time changes with energy, and not on its length. The second set of values has scattering in proportion to the density of states, which in doped crystals missed measurements by more, nearly always falling short, and sometimes had the wrong sign.", "Doping only moves the Fermi level in the static crystal's bands, which is crude at 10²¹ per cm³. Phonon drag and polarons are left out, and whether the crystal can be so doped or so heated isn't calculated.", "The remaining notes are on the crystal's structure and ground state.", "The ground state's two gaps alone don't show whether spin–orbit coupling has inverted the bands.", "r²SCAN puts Cu's and Ag's filled d levels too high, so such a compound's gap is typically 0.6 to 1.1 eV too narrow, and can close."], "caution": "Some of these results are doubtful; see the notes after them.", "structure": {"cell": {"a": 5.722, "c": 11.01}, "sites": [["Ag", "2a", 0, 0, 0], ["Ag", "2c", 0, 0.5, 0.25], ["Au", "2b", 0, 0, 0.5], ["As", "2d", 0, 0.5, 0.75], ["S", "8g", 0.2195, 0.2724, 0.6335]], "relaxed_in": "r²SCAN", "starting_structure": "a calculated one from the Alexandria database"}, "values": {"net_doping_per_cm3": [1e+18, 1e+19, 1e+20, 1e+21], "seebeck_coefficient_microvolt_per_K": {"300 K": [-245, -90, -28, null], "600 K": [-340, -162, -57, null], "900 K": [-386, -218, -93, null]}, "seebeck_coefficient_with_scattering_by_density_of_states_microvolt_per_K": {"300 K": [-193, -47, -2, null], "600 K": [-276, -100, -6, null], "900 K": [-325, -145, -16, null]}, "seebeck_coefficient_by_axis_microvolt_per_K": {"a": {"300 K": [-246, -90, -26, null], "600 K": [-339, -161, -55, null], "900 K": [-385, -217, -93, null]}, "c": {"300 K": [-243, -92, -30, null], "600 K": [-342, -165, -60, null], "900 K": [-390, -221, -93, null]}}, "conductivity_over_relaxation_time_1e18_per_ohm_m_s": {"300 K": [0.18, 1.6, 9.9, null], "600 K": [0.16, 1.4, 9.5, null], "900 K": [0.15, 1.3, 8.7, null]}, "conductivity_over_relaxation_time_by_axis_1e18_per_ohm_m_s": {"a": {"300 K": [0.18, 1.6, 9.8, null], "600 K": [0.16, 1.5, 9.4, null], "900 K": [0.15, 1.3, 8.6, null]}, "c": {"300 K": [0.17, 1.5, 10, null], "600 K": [0.15, 1.4, 9.7, null], "900 K": [0.14, 1.2, 8.8, null]}}, "undoped_seebeck_coefficient_microvolt_per_K": {"600 K": -505, "900 K": -332}, "undoped_seebeck_coefficient_with_scattering_by_density_of_states_microvolt_per_K": {"600 K": -691, "900 K": -441}, "undoped_seebeck_coefficient_by_axis_microvolt_per_K": {"a": {"600 K": -504, "900 K": -328}, "c": {"600 K": -506, "900 K": -341}}, "undoped_conductivity_over_relaxation_time_1e18_per_ohm_m_s": {"600 K": 0.0013, "900 K": 0.041}, "undoped_conductivity_over_relaxation_time_by_axis_1e18_per_ohm_m_s": {"a": {"600 K": 0.0013, "900 K": 0.042}, "c": {"600 K": 0.0012, "900 K": 0.039}}, "undoped_carriers_of_each_sign_per_cm3": {"600 K": 6900000000000000.0, "900 K": 2.6e+17}, "fermi_level_above_the_conduction_band_bottom_eV": {"300 K": [0.0, 0.1, 0.38, null], "600 K": [-0.07, 0.08, 0.37, null], "900 K": [-0.16, 0.03, 0.33, null]}, "conductivity_mass_in_electron_masses": {"300 K": [0.16, 0.18, 0.28, null], "600 K": [0.18, 0.2, 0.3, null], "900 K": [0.21, 0.22, 0.33, null]}, "seebeck_mass_in_electron_masses": {"300 K": [0.14, 0.15, 0.2, null], "600 K": [0.15, 0.16, 0.21, null], "900 K": [0.17, 0.17, 0.24, null]}, "highest_power_factor_over_relaxation_time_1e10_W_per_m_K2_s": {"300 K": 1.4, "600 K": 3.9, "900 K": 10}, "doping_at_that_power_factor_per_cm3": {"300 K": 4e+18, "600 K": 2e+19, "900 K": 3e+20}, "seebeck_coefficient_at_that_power_factor_microvolt_per_K": {"300 K": -138, "600 K": -129, "900 K": -80}, "with_a_coefficient_of_at_least_100_microvolt_per_K": {"highest_power_factor_over_relaxation_time_1e10_W_per_m_K2_s": {"900 K": 7.4}, "doping_at_that_power_factor_per_cm3": {"900 K": 8e+19}, "seebeck_coefficient_at_that_power_factor_microvolt_per_K": {"900 K": -100}}, "gap_of_these_bands_eV": 0.83}, "ground_state": {"method": "r²SCAN", "program": "dft", "energy_above_hull_meV_per_atom": 93, "magnetic_order": "none"}, "notes_on_the_results": {"notes": ["The bands are r²SCAN's, corrected by a fit to HSE06's own levels at 38 k-points. Near the edges the fit misses a point that is left out of it by about 5 meV, on average.", "The bands have a gap of 0.83 eV, against a gap of 0.17 eV in r²SCAN with spin–orbit coupling. HSE06 was made self-consistent on a thin k-mesh, which can widen a narrow gap by about 0.05 eV.", "Within 0.3 eV of their bottom, the conduction bands have minima at Γ (one valley).", "The undoped crystal's own electrons and holes change the coefficient by 10 μV/K or more up to 10¹⁸ per cm³ at 900 K, and the second set's often at heavier doping and lower temperature too. Those values hang on the gap, and on giving electrons and holes the same relaxation time.", "The undoped values hang on the gap, and the coefficient above all on the assumption that electrons and holes have the same relaxation time. At 600 K they hold only for a perfect crystal, since a real one's defects can outnumber so few carriers. At 300 K the gap is too wide for the sums to give them.", "A null Seebeck coefficient at one doping is where the Fermi level would lie over 0.5 eV beyond the gap, which wasn't calculated.", "The highest power factor is sought among the dopings of 10¹⁷ to 10²¹ per cm³ that give the coefficient the carriers' own sign, and leave the Fermi level within 0.5 eV of the gap. At 900 K it is still rising at one of those limits. At 900 K its coefficient is under 100 μV/K in size, so the carriers' own conduction of heat would leave a poor thermoelectric."]}, "run_times": {"this_property": ["r²SCAN+SOC single point with band energies, 6 runs (8 atoms, 5×5×5 k-mesh): from 11 s (bands at 6 k-points) to 41 s (bands at 133 k-points) on 16 vCPUs (Intel Xeon), summing to 2.2 min.", "Gaussian-process model of a hybrid's correction to the bands, 3 runs: 1 to 2 s each on 4 vCPUs (Intel Xeon), summing to 4 s.", "HSE06+SOC single point with band energies, 2 runs (8 atoms, 3×3×3 k-mesh, light settings): 82 s (bands at 14 k-points) and 2.5 min (bands at 18 k-points) on 16 vCPUs (Intel Xeon).", "BoltzTraP2, band interpolation and Boltzmann transport (8 atoms, 10 bands, 220 irreducible k-points): 11 s on 4 vCPUs (Intel Xeon).", "BoltzTraP2, band interpolation and search for valleys (8 atoms, 10 bands, 220 irreducible k-points): 11 s on 4 vCPUs (Intel Xeon).", "Together these used 1.7 vCPU-hours."]}}